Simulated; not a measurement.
{"formula": "Mn3Rh4Ga", "space_group": "I4/mmm", "property": "electric field gradients and quadrupole couplings", "method": {"name": "r²SCAN", "program": "dft", "known_error": "In our tests on 74 crystals, none a known magnet or with a U, 83 quadrupole couplings lay typically 10% from the measured ones, but small ones can be far off, and in four salts with nearly degenerate d orbitals Fe's Mössbauer splittings were mostly 1.6 to 3 times too large."}, "notes": ["The gradients are for atoms at rest. Vzz is the tensor's principal value of largest size. A coupling is the size of eQVzz/h, for the isotope's tabulated quadrupole moment Q (Stone, IAEA, INDC(NDS)-0833, 2021). A site's number counts its element's sites in the structure's order.", "The remaining notes are on the crystal's structure and ground state.", "r²SCAN can give a metal moments that are too large, or that the real one lacks, and can choose the wrong order.", "r²SCAN's large moments on Mn made several metals' volumes over 5% too large in our tests."], "caution": "Some of these results are doubtful; see the notes after them.", "structure": {"cell": {"a": 4.243, "c": 12.3}, "sites": [["Mn", "2a", 0, 0, 0], ["Mn", "4e", 0, 0, 0.2501], ["Rh", "8g", 0, 0.5, 0.1226], ["Ga", "2b", 0, 0, 0.5]], "relaxed_in": "r²SCAN", "starting_structure": "a calculated one from the Alexandria database"}, "values": {"sites": {"Mn1": {"Vzz_1e21_V_per_m2": 1.07, "asymmetry": 0.25, "isotope": "55Mn", "quadrupole_coupling_size_MHz": 8.57, "highest_NQR_line_MHz": 2.54}, "Mn2": {"Vzz_1e21_V_per_m2": -0.83, "asymmetry": 0.71, "isotope": "55Mn", "quadrupole_coupling_size_MHz": 6.61, "highest_NQR_line_MHz": 1.84}, "Rh": {"Vzz_1e21_V_per_m2": -1.29, "asymmetry": 0.79}, "Ga": {"Vzz_1e21_V_per_m2": 0.38, "asymmetry": 0.29, "Vzz_axis": "at 58° to its shortest bond (to Rh)", "isotope": "69Ga", "quadrupole_coupling_size_MHz": 1.56, "highest_NQR_line_MHz": 0.789}}}, "ground_state": {"method": "r²SCAN", "program": "dft", "energy_above_hull_meV_per_atom": 2, "magnetic_order": "antiferromagnetic"}, "notes_on_the_results": {"notes": ["By Löwdin's projections, Ga's p orbital along the axis of Vzz holds 0.84 electrons, and the two across it 0.84 each on average. These counts move charge from anions to cations, so they compare only between sites with like neighbours, and to about 0.03 electron. In our tests an imbalance of under 0.2 electron followed the gradient poorly.", "At Mn1, Mn2 and Rh, a coarser mesh of k-points may change the gradient by up to a quarter, or by 0.04 × 10²¹ V/m² where it is small.", "The gradients are those of the magnetic state, whose order, uneven filling of the orbitals or slight distortion can give a site a gradient or an asymmetry that the structure's symmetry forbids. Where it makes a site's atoms differ, the largest is given. Vzz runs from −1.29 to −0.99 at Rh. An NQR line leaves out the hyperfine field of that order, which would split it.", "The remaining notes are on the crystal's structure and ground state.", "In its magnetic order, a distortion strains the crystal by up to 0.4%, which is averaged out in the structure that is given."]}, "run_times": {"this_property": ["r²SCAN single point with electric field gradients, 2 runs (16 atoms, spin-polarised): 99 s (480 k-points) and 3.3 min (972 k-points) on 16 vCPUs (AMD EPYC).", "r²SCAN single point (16 atoms, 400 k-points, spin-polarised): 1.8 min on 16 vCPUs (AMD EPYC).", "Together these used 1.8 vCPU-hours."]}}